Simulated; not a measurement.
{"material": "amorphous Hf₅₂Zr₃₁Si₁₇ oxide", "nominal_atomic_percent": {"Hf": 17.33, "O": 66.67, "Si": 5.67, "Zr": 10.33}, "how_its_cells_were_made": "The learned potential PET-MAD-S 1.6 cooled 6 melts of about 100 atoms (starting temperature 4200 to 4500 K) at 92 to 99 K/ps, with its pressure corrected to DFT's, to 45% of their starting temperature, and then to 300 K in a few ps. VASP, in r²SCAN+rVV10 without spin, then relaxed each glass's atoms and volume at 0 K. Springs kept the hot anions from pairing. So fast a quench leaves more disorder than a real glass has, and the composition may really crystallise or unmix.", "cell": "Number 4 of 6. One cell's values scatter about the glass's.", "atoms_in_the_cell": {"Hf": 17, "O": 66, "Si": 6, "Zr": 10}, "structure": {"method": "A learned potential's quench, last relaxed in r²SCAN+rVV10 by our DFT code.", "cubic_cell_side_angstrom": 10.818, "positions_angstrom": {"Hf": [[3.88, 5.03, 1.68], [5.0, 7.69, 10.25], [5.05, 9.87, 5.39], [6.01, 0.5, 8.83], [0.45, 0.56, 6.5], [2.99, 9.37, 8.31], [8.1, 1.32, 5.67], [3.52, 1.44, 6.71], [3.42, 7.9, 2.83], [6.44, 6.93, 4.09], [4.97, 6.75, 7.09], [9.63, 1.85, 8.99], [8.13, 9.02, 6.33], [9.49, 7.91, 3.0], [8.3, 8.19, 9.25], [9.74, 0.46, 2.12], [9.76, 5.13, 0.28]], "O": [[8.44, 6.3, 10.06], [1.45, 8.44, 7.08], [3.79, 8.48, 6.34], [4.65, 3.73, 2.9], [9.13, 2.1, 1.26], [2.7, 9.86, 2.6], [2.15, 0.22, 7.56], [2.73, 0.93, 0.21], [5.55, 5.6, 5.42], [10.54, 0.02, 8.43], [5.93, 2.2, 4.66], [8.65, 9.62, 1.76], [6.74, 1.96, 7.2], [2.14, 4.53, 4.07], [0.9, 1.03, 2.43], [8.96, 1.33, 3.74], [8.27, 8.08, 4.57], [4.39, 2.03, 8.58], [4.61, 5.74, 10.75], [4.02, 3.36, 6.14], [8.15, 4.39, 1.34], [6.87, 8.56, 10.79], [6.15, 3.76, 10.09], [4.92, 6.4, 2.73], [4.39, 1.19, 2.51], [9.66, 1.97, 7.02], [2.46, 4.32, 8.33], [2.11, 7.78, 4.4], [1.62, 2.26, 6.23], [10.73, 0.58, 10.81], [7.91, 1.13, 9.65], [6.37, 7.01, 8.71], [2.34, 6.28, 2.03], [0.04, 9.5, 2.88], [0.31, 5.45, 9.65], [7.84, 4.91, 7.04], [1.22, 10.69, 4.83], [9.43, 10.51, 5.94], [4.64, 9.81, 9.71], [0.59, 2.88, 9.39], [1.65, 9.47, 9.78], [10.23, 4.01, 4.08], [0.27, 4.6, 7.05], [9.86, 8.97, 10.15], [4.72, 10.59, 7.34], [8.97, 7.65, 7.47], [3.0, 3.61, 0.35], [7.93, 5.46, 4.0], [6.91, 10.53, 5.44], [10.17, 6.53, 1.71], [3.84, 0.5, 5.04], [4.07, 8.49, 1.0], [3.8, 7.47, 8.69], [6.28, 7.96, 6.09], [5.7, 1.14, 10.78], [5.32, 4.81, 7.92], [8.77, 3.66, 9.68], [10.43, 6.56, 4.35], [2.9, 6.19, 6.37], [6.77, 2.37, 2.3], [8.06, 3.34, 5.18], [7.35, 9.74, 8.2], [5.0, 8.52, 3.91], [7.43, 7.59, 2.3], [6.07, 10.06, 1.98], [0.34, 4.02, 1.44]], "Si": [[1.37, 10.45, 3.26], [2.34, 7.7, 5.98], [0.85, 4.38, 8.61], [0.17, 10.06, 9.82], [7.15, 9.01, 1.52], [5.34, 2.3, 3.14]], "Zr": [[7.26, 5.06, 8.93], [7.29, 2.49, 0.31], [0.7, 5.35, 3.01], [2.21, 4.23, 5.99], [1.41, 2.19, 0.58], [6.11, 3.72, 6.1], [4.31, 10.69, 1.01], [9.3, 5.13, 5.53], [4.14, 3.8, 9.44], [8.52, 3.4, 3.06]]}}, "density": {"method": "The volume that VASP's r²SCAN+rVV10 gave after the learned potential's quench.", "known_error": "It was 4% from the measured density (root mean square) in 45 oxide glasses and dense films.", "g_per_cm3": 6.78}, "thermal_conductivity": {"method": "Calculated by the harmonic theory of Allen and Feldman, in r²SCAN+rVV10 without spin, by our plane-wave PAW DFT code. That relaxed the cell's atoms again at its volume, to 0.003 eV/Å, and found its force constants by perturbation theory, at 500 eV and Γ. They were interpolated to 4×4×4 wavevectors, with the long-ranged forces of the Born charges. A mode's diffusivity sums its couplings to the others by the heat flux, and we gave that sum's delta function a Gaussian's standard deviation of 1.2 meV, which is four spacings of the lower half of the modes. The modes have Bose–Einstein statistics, and the structure is frozen at every temperature. Anharmonicity, the long free paths of sound waves, any electrons' heat and a film's interfaces are left out.", "known_error": "It usually reads low, and it failed its check on films. For about 55 bulk oxide glasses at room temperature, it gave a median 0.8 of the measured value, and 0.65 to 1.1 for eight in ten. About a quarter of those were measured as diffusivities, which we multiplied by our own heat capacities. For 19 oxide and nitride films the median was 0.8 too, but that range was 0.5 to 1.6, and it predicted the changes between one laboratory's films no better than assuming none. In–Zn and In–Ga–Zn oxides read 0.45 to 0.75, and no oxide of Hf or Zr could be checked. Other temperatures are nearly unchecked, and the cold values can be much lower still, as Si₃N₄'s was at 100 K.", "at_300_k_w_per_m_k": 0.773, "along_x_y_and_z_at_300_k_w_per_m_k": [0.761, 0.76, 0.798], "by_temperature_w_per_m_k": {"100 K": 0.372, "150 K": 0.521, "200 K": 0.633, "250 K": 0.714, "300 K": 0.773, "400 K": 0.848, "500 K": 0.89, "600 K": 0.916}}, "dielectric_response": {"method": "Perturbation theory in r²SCAN+rVV10 by our DFT code, on a shifted 2×2×2 mesh, with the ions' part from the harmonic modes at Γ. One soft mode can dominate that part in a cell.", "known_error": "These weren't themselves checked against measurements. In 356 oxide cells both constants were a median 2% above those of a method in VASP, whose static constant erred by about 25% against measured oxides. That one was 1.6 to 1.8 times too high for five of nine films with much La or Zr, and only 0.4 to 0.6 of the four highest measured constants, those of Nb₂O₅, SrTa₂O₆, LaLuO₃ and a bismuth borate.", "electronic_dielectric_constant": 3.96, "static_dielectric_constant": 16.2, "mean_born_charges_e": {"Hf": 4.9, "O": -2.36, "Si": 3.59, "Zr": 5.07}}, "run_times": ["r²SCAN+rVV10 relaxation, perturbation theory with a field and Allen–Feldman sums in our DFT code (99 atoms): 794 s on 16 vCPUs (AMD EPYC)."]}